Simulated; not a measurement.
{"material": "amorphous Ga₀.₉Ca₀.₁O₁.₄₅ on GaN", "family": "amorphous insulators on GaN and silicon carbide", "design": {"channel": "GaN", "host": "Ga", "guest": "Ca", "share": 0.1, "nitrogen": 0}, "what": "one cell of amorphous Ga₀.₉Ca₀.₁O₁.₄₅", "formula": "Ca5Ga44O71", "method": "Quenched from the melt with the learned potential PET-MAD, which also gave the vibrations, and relaxed with its cell in r²SCAN (our DFT code). The gap with vibrations is from one snapshot, so its difference from the gap at rest is noisy. A gap is at Γ. It passes over one filled level for every 20 anions, and up to as many empty ones that are spread over fewer than ten atoms. The optical permittivity is from r²SCAN in VASP.", "check_against_measurements": {"summary": "Barriers for holes were compared with 18 photoemission values from three groups, mostly of simple oxides on GaN. A change of insulator within one group's values was 0.63 eV off, against 1.03 eV for predicting no change, but among the metal oxides alone it was hardly better than predicting no change. Barriers for electrons failed the same check (1.6 eV off, no better than no change), and oxynitrides, the interface's own dipole and the other properties are unchecked.", "properties": {"barrier for holes": {"bar": "missed, with an error in a change of 0.63 eV, where 0.5 was allowed and predicting no change gives 1.03", "least_change_taken_as_resolved": "0.65 eV"}}, "failed": {"barrier for electrons": "an error in a change of 1.63 eV, against a bar of 0.50 and 1.60 for predicting no change"}}, "known_limit": "Against 12 measured cases on GaN and SiC, ten of this method's conduction edges were within about 0.8 eV, as often high as low. MgO's was about 3 eV too low, and that of an oxide of Al and Ti 1.5 eV too high. So a change in the barrier for electrons between insulators was no better than predicting none.", "caveats": ["By our own rule, a cell is partly crystallised if its cations' strongest Bragg peak is over half a perfect crystal's. Glassy ones have 0.15 to 0.4 of it, and some lie between.", "The hybrid's gaps of these glasses can miss those of real films by about 2 eV either way. Silica's is 9.9 eV against a measured 8.9 (Afanas'ev and Stesmans, 2000), and MgO's barriers on GaN are 2.3 eV for holes and 0.1 for electrons, against a measured 1.2 and 2.8 (Supardan and colleagues, 2019)."], "quench_ps": 14.7, "partly_crystallised": false, "density_g_cm3": 4.994, "optical_permittivity_zz": 3.452, "gap_ev": {"r2scan": 2.717, "hse06": 3.853, "dielectric_dependent_pbe0": 4.984, "dielectric_dependent_pbe0_with_vibrations": 4.871}, "cations": {"Ca": {"anions_around": 6.4, "median_bond_angstrom": 2.412}, "Ga": {"anions_around": 4.545, "median_bond_angstrom": 1.888}}, "largest_force_left_ev_angstrom": 0.046, "structure_from_learned_potential": {"lattice_angstrom": [[11.368, 0.0, 0.0], [0.0, 11.368, 0.0], [0.0, 0.0, 11.368]], "sites_fractional": [["Ca", 0.8573, 0.735, 0.4495], ["O", 0.3881, 0.0632, 0.2944], ["Ga", 0.7215, 0.4431, 0.4764], ["O", 0.6732, 0.22, 0.7542], ["O", 0.5709, 0.4709, 0.4233], ["O", 0.4351, 0.0164, 0.0653], ["O", 0.753, 0.6527, 0.2802], ["Ga", 0.7498, 0.9695, 0.1971], ["O", 0.4752, 0.8026, 0.8883], ["Ca", 0.3782, 0.7816, 0.6947], ["O", 0.1922, 0.43, 0.1705], ["Ga", 0.1276, 0.673, 0.6863], ["O", 0.0063, 0.496, 0.9473], ["O", 0.4152, 0.5882, 0.2842], ["Ga", 0.5656, 0.4477, 0.0277], ["O", 0.2515, 0.1688, 0.99], ["O", 0.5761, 0.6191, 0.0609], ["O", 0.782, 0.5607, 0.5621], ["O", 0.5451, 0.8792, 0.6412], ["O", 0.5299, 0.8802, 0.3611], ["O", 0.7605, 0.7915, 0.628], ["O", 0.2152, 0.8345, 0.9804], ["O", 0.9319, 0.9225, 0.5648], ["O", 0.6261, 0.0723, 0.2257], ["O", 0.8059, 0.2332, 0.2191], ["Ga", 0.5912, 0.4707, 0.7778], ["Ga", 0.481, 0.5152, 0.5578], ["O", 0.0141, 0.0804, 0.173], ["Ga", 0.2808, 0.9627, 0.3701], ["Ga", 0.8967, 0.7824, 0.7341], ["Ga", 0.631, 0.236, 0.5959], ["Ga", 0.3105, 0.5461, 0.1572], ["Ga", 0.2594, 0.8306, 0.1315], ["O", 0.2976, 0.7972, 0.3758], ["Ga", 0.4521, 0.9594, 0.9161], ["O", 0.194, 0.7937, 0.595], ["Ga", 0.4278, 0.1865, 0.3949], ["Ga", 0.8118, 0.5122, 0.2168], ["O", 0.6622, 0.4261, 0.1788], ["O", 0.4186, 0.8017, 0.1584], ["O", 0.8544, 0.6322, 0.7995], ["Ga", 0.539, 0.973, 0.5062], ["Ga", 0.9056, 0.5479, 0.664], ["O", 0.6535, 0.8531, 0.139], ["Ga", 0.0178, 0.9235, 0.2381], ["O", 0.2812, 0.2456, 0.4304], ["O", 0.5109, 0.2787, 0.2886], ["O", 0.5804, 0.0401, 0.8624], ["Ga", 0.4562, 0.7167, 0.0179], ["O", 0.3207, 0.9641, 0.8024], ["Ca", 0.391, 0.2062, 0.1222], ["O", 0.4945, 0.6785, 0.5094], ["O", 0.8545, 0.9386, 0.3161], ["O", 0.8856, 0.1308, 0.7034], ["Ca", 0.7178, 0.98, 0.7214], ["Ga", 0.2372, 0.2458, 0.8504], ["Ga", 0.5185, 0.4532, 0.2714], ["Ga", 0.0408, 0.1478, 0.6855], ["Ga", 0.8848, 0.1759, 0.0883], ["Ga", 0.2676, 0.3139, 0.5802], ["O", 0.111, 0.2529, 0.5776], ["O", 0.4665, 0.445, 0.8809], ["Ga", 0.0587, 0.4093, 0.0757], ["Ga", 0.834, 0.5295, 0.9194], ["Ga", 0.2981, 0.0481, 0.6614], ["O", 0.5084, 0.1533, 0.5302], ["O", 0.8414, 0.8861, 0.846], ["O", 0.2181, 0.4052, 0.8793], ["O", 0.4304, 0.4248, 0.129], ["O", 0.6964, 0.0331, 0.5234], ["O", 0.3283, 0.6111, 0.0068], ["O", 0.3621, 0.9839, 0.528], ["O", 0.5864, 0.3965, 0.6339], ["O", 0.9376, 0.1444, 0.4375], ["O", 0.0618, 0.7837, 0.8084], ["O", 0.8868, 0.4034, 0.7707], ["O", 0.6893, 0.4518, 0.9062], ["O", 0.9746, 0.4895, 0.1896], ["Ga", 0.8751, 0.2755, 0.3672], ["Ga", 0.1064, 0.1839, 0.4275], ["O", 0.5745, 0.2565, 0.0408], ["Ga", 0.0875, 0.4541, 0.3064], ["Ga", 0.7006, 0.7001, 0.1332], ["Ga", 0.4473, 0.7335, 0.361], ["O", 0.1937, 0.6814, 0.1831], ["O", 0.1898, 0.9429, 0.2208], ["Ga", 0.058, 0.4125, 0.8101], ["Ga", 0.8319, 0.2541, 0.789], ["O", 0.0442, 0.8136, 0.3709], ["O", 0.0779, 0.2476, 0.8103], ["O", 0.7996, 0.2212, 0.9468], ["O", 0.8382, 0.4349, 0.3605], ["O", 0.2674, 0.6379, 0.7682], ["O", 0.5432, 0.6096, 0.7066], ["O", 0.3128, 0.2073, 0.7091], ["O", 0.8144, 0.0286, 0.0603], ["O", 0.0687, 0.5121, 0.6851], ["Ga", 0.0858, 0.8963, 0.5333], ["Ga", 0.6163, 0.7298, 0.6226], ["O", 0.9753, 0.6958, 0.611], ["O", 0.0535, 0.0164, 0.9292], ["Ga", 0.9173, 0.9304, 0.9779], ["O", 0.0445, 0.3027, 0.3345], ["Ga", 0.1113, 0.1145, 0.0477], ["O", 0.3398, 0.4516, 0.5955], ["Ga", 0.6438, 0.2385, 0.1956], ["Ga", 0.1593, 0.914, 0.8478], ["Ga", 0.1642, 0.706, 0.3461], ["Ca", 0.0699, 0.6928, 0.0059], ["O", 0.145, 0.0245, 0.4382], ["O", 0.97, 0.8378, 0.1017], ["O", 0.1334, 0.5632, 0.4072], ["O", 0.8178, 0.604, 0.0634], ["O", 0.1352, 0.0142, 0.6853], ["Ga", 0.3257, 0.5263, 0.8636], ["Ga", 0.5055, 0.9509, 0.201], ["O", 0.7471, 0.2833, 0.4939], ["Ga", 0.845, 0.0173, 0.467], ["Ga", 0.6425, 0.1739, 0.9182], ["O", 0.0207, 0.2584, 0.0432]]}, "structure_after_r2scan": {"lattice_angstrom": [[11.547, -0.186, -0.158], [-0.186, 11.435, -0.165], [-0.158, -0.165, 11.098]], "sites_fractional": [["Ca", 0.8554, 0.7441, 0.4437], ["O", 0.3891, 0.0609, 0.295], ["Ga", 0.7125, 0.4374, 0.4821], ["O", 0.6797, 0.2133, 0.7535], ["O", 0.5711, 0.4824, 0.4205], ["O", 0.4328, 0.0128, 0.0632], ["O", 0.7578, 0.6537, 0.2814], ["Ga", 0.7482, 0.9687, 0.1948], ["O", 0.476, 0.7985, 0.8851], ["Ca", 0.3694, 0.7886, 0.6721], ["O", 0.1912, 0.4314, 0.1777], ["Ga", 0.1233, 0.6738, 0.6776], ["O", 0.0126, 0.4943, 0.9522], ["O", 0.4144, 0.5881, 0.2789], ["Ga", 0.5626, 0.4477, 0.0208], ["O", 0.247, 0.1778, 0.9961], ["O", 0.5773, 0.617, 0.06], ["O", 0.7681, 0.5506, 0.5828], ["O", 0.5466, 0.8805, 0.643], ["O", 0.5305, 0.885, 0.3622], ["O", 0.7567, 0.7895, 0.6256], ["O", 0.2141, 0.8265, 0.9771], ["O", 0.9301, 0.9224, 0.5637], ["O", 0.6291, 0.0734, 0.2197], ["O", 0.8062, 0.2372, 0.2232], ["Ga", 0.5903, 0.4624, 0.767], ["Ga", 0.4786, 0.5192, 0.5521], ["O", 0.0216, 0.084, 0.1866], ["Ga", 0.2782, 0.9655, 0.3716], ["Ga", 0.8961, 0.7798, 0.7307], ["Ga", 0.6396, 0.2211, 0.5911], ["Ga", 0.3095, 0.5429, 0.1499], ["Ga", 0.2604, 0.8248, 0.1314], ["O", 0.2984, 0.8013, 0.3733], ["Ga", 0.4548, 0.9539, 0.912], ["O", 0.1844, 0.7953, 0.586], ["Ga", 0.4284, 0.1899, 0.3945], ["Ga", 0.8135, 0.5116, 0.2228], ["O", 0.6607, 0.4259, 0.1805], ["O", 0.4198, 0.8021, 0.1621], ["O", 0.8692, 0.6323, 0.8086], ["Ga", 0.5368, 0.9755, 0.5097], ["Ga", 0.9038, 0.5469, 0.6643], ["O", 0.6579, 0.8463, 0.1333], ["Ga", 0.0218, 0.9254, 0.24], ["O", 0.2844, 0.2427, 0.43], ["O", 0.5135, 0.2794, 0.2899], ["O", 0.5818, 0.0371, 0.8631], ["Ga", 0.4624, 0.7167, 0.019], ["O", 0.3194, 0.9623, 0.8036], ["Ca", 0.3972, 0.2014, 0.1191], ["O", 0.4846, 0.6843, 0.5059], ["O", 0.8515, 0.9412, 0.3191], ["O", 0.8884, 0.1285, 0.7054], ["Ca", 0.719, 0.9763, 0.7282], ["Ga", 0.2353, 0.254, 0.8553], ["Ga", 0.5171, 0.4555, 0.2659], ["Ga", 0.0413, 0.1474, 0.6858], ["Ga", 0.8861, 0.1764, 0.0959], ["Ga", 0.2732, 0.3103, 0.5843], ["O", 0.118, 0.2505, 0.5813], ["O", 0.4653, 0.4485, 0.8698], ["Ga", 0.0555, 0.4106, 0.0831], ["Ga", 0.8351, 0.5196, 0.9158], ["Ga", 0.2952, 0.0505, 0.6665], ["O", 0.5083, 0.1446, 0.528], ["O", 0.8433, 0.8828, 0.8452], ["O", 0.2216, 0.4134, 0.8673], ["O", 0.4285, 0.4209, 0.1214], ["O", 0.6975, 0.0407, 0.5315], ["O", 0.3343, 0.6107, 0.0019], ["O", 0.3568, 0.9791, 0.5348], ["O", 0.5849, 0.3806, 0.623], ["O", 0.9366, 0.1504, 0.4466], ["O", 0.0612, 0.7862, 0.8012], ["O", 0.8864, 0.401, 0.7786], ["O", 0.6862, 0.4484, 0.9011], ["O", 0.9741, 0.4873, 0.2], ["Ga", 0.8759, 0.2822, 0.3761], ["Ga", 0.1017, 0.1834, 0.4248], ["O", 0.5733, 0.2566, 0.0375], ["Ga", 0.0918, 0.458, 0.3165], ["Ga", 0.7078, 0.6965, 0.1301], ["Ga", 0.4431, 0.7383, 0.3518], ["O", 0.1922, 0.6782, 0.1795], ["O", 0.1913, 0.9399, 0.2176], ["Ga", 0.0599, 0.4145, 0.8097], ["Ga", 0.8364, 0.2496, 0.7952], ["O", 0.0432, 0.8143, 0.3672], ["O", 0.0765, 0.2503, 0.8155], ["O", 0.799, 0.2225, 0.9543], ["O", 0.8361, 0.4404, 0.3719], ["O", 0.2678, 0.6423, 0.7529], ["O", 0.5478, 0.6016, 0.6971], ["O", 0.3146, 0.2087, 0.717], ["O", 0.822, 0.0273, 0.0623], ["O", 0.0622, 0.5126, 0.6832], ["Ga", 0.0818, 0.9018, 0.5327], ["Ga", 0.6111, 0.7314, 0.6211], ["O", 0.9683, 0.6915, 0.6041], ["O", 0.0579, 0.0142, 0.9346], ["Ga", 0.9212, 0.9306, 0.9796], ["O", 0.0429, 0.309, 0.3441], ["Ga", 0.1111, 0.1201, 0.0556], ["O", 0.3442, 0.4505, 0.5984], ["Ga", 0.6459, 0.2434, 0.1967], ["Ga", 0.1611, 0.9135, 0.851], ["Ga", 0.163, 0.7103, 0.3466], ["Ca", 0.0599, 0.6935, 0.9995], ["O", 0.1417, 0.0267, 0.4344], ["O", 0.9686, 0.8367, 0.1021], ["O", 0.1391, 0.5727, 0.4176], ["O", 0.8194, 0.5945, 0.0648], ["O", 0.1341, 0.017, 0.6859], ["Ga", 0.33, 0.5334, 0.8479], ["Ga", 0.5025, 0.9573, 0.2045], ["O", 0.7424, 0.2788, 0.4836], ["Ga", 0.8432, 0.0221, 0.4725], ["Ga", 0.6428, 0.1755, 0.9165], ["O", 0.0197, 0.2572, 0.0512]]}, "run_times": ["r²SCAN and HSE06 on the channel's crystal in our DFT code (4 atoms): 11 s on 16 vCPUs (Intel Xeon).", "melt, quench and vibrations of the glass with PET-MAD, 6 runs (120 atoms): 2,187 to 2,687 s each on 4 vCPUs (AMD EPYC).", "r²SCAN relaxation of the glass in our DFT code, 6 runs (120 atoms): 238 to 759 s each on 16 vCPUs (AMD EPYC, Intel Xeon).", "levels of the glass in our DFT code, once with HSE06 and twice with dielectric-dependent PBE0, 6 runs (120 atoms): 521 to 837 s each on 16 vCPUs (AMD EPYC, Intel Xeon).", "melt and quench of the insulator on the channel with PET-MAD, 10 runs (302 atoms): 956 to 1,864 s each on 16 vCPUs (AMD EPYC, Intel Xeon).", "r²SCAN relaxation of the stack in our DFT code, 10 runs (392 atoms): 348 to 717 s each on 16 vCPUs (AMD EPYC, Intel Xeon)."]}